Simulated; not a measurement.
{"material": "5 layers of MoS₂, stacked as AbA CaC BcB CbC BcB", "series": ["5 layers of MoS₂: the stacking changes"], "method": "Plane-wave PAW DFT in VASP, with static nuclei and a dipole correction, for a free-standing stack. It's relaxed in r²SCAN+rVV10 at 380 eV and 12×12 k-points, and again in each of rev-vdW-DF2, optB86b-vdW and LDA, on that method's own lattice. The lattice is the lone layer's. HSE06-D3(BJ) gives single points on the r²SCAN+rVV10 structures, at 350 eV and 6×6 k-points. Levels are generalised Kohn–Sham ones, on the mesh and the lines of symmetry, or for HSE06 on its mesh and at the main method's edges and valleys. Spin–orbit coupling is left out unless it's named, and starts with spin were tried in r²SCAN+rVV10. Each layer's type of structure is assumed, and it may never have been made in that form. The stacking is chosen, and keeps its threefold symmetry. It needn't be the lowest. The FFT grids are set by hand, so that compared runs share them, and VASP warns wherever one is under its accurate size.", "definitions": "A stacking's letters are its planes' sites from the bottom, with capitals for the anions and a space between layers. Two layers are parallel if the sites run the same way from the first plane of each to its second. The binding energy is against the layers alone on the same lattice, per area of one interface, and a spacing is between the facing planes of atoms. The potential's step is the electrostatic potential in the vacuum above less that below, and so is positive where the dipole points up. An electron's vacuum level is that much higher below than above. The polarisation is the dipole per area, which is ε₀ times the step. The moved electrons are those that cross the middle of a gap as the layers are put together.", "known_errors": ["Against measurements, r²SCAN+rVV10's mean absolute error, as a share of their mean, is 16% for the steps of BN's and four dichalcogenides' parallel stacks of 2 to 6 layers (chiefly Wang et al., arXiv:2108.07659, and Cao et al., arXiv:2407.20303; 14 values, mostly too low; 18% in changes between like cases, with 13 of 16 the right way; mark met); 0.3% for hexagonal layers' lattice constants, against their bulk crystals' (11 values, mostly too high; 2.2% in changes between like cases, with 53 of 53 the right way; mark met); 1.6% for the distances between layers' middles, against their bulk crystals' (13 values, mostly too high; 3.4% in changes between like cases, with 67 of 67 the right way; mark met). The marks are our own, and were set beforehand.", "r²SCAN+rVV10's steps are 10% off measured ones in bilayers and 20% in thicker stacks, for BN and dichalcogenides. It puts MoS₂'s above those of WS₂, MoSe₂ and WSe₂, where the one study of all four puts it lowest.", "The LDA has no long-range dispersion. Its binding energies in an early sample of bilayers differ from r²SCAN+rVV10's by 34% (144 cases, mostly below, and 50% at worst).", "Band edges and gaps weren't checked against measurements. These methods' gaps, HSE06's included, are usually under a free layer's quasiparticle gap."], "layers": [{"layer": "MoS₂", "structure": "trigonal prismatic (H)", "r²SCAN+rVV10": {"own_lattice_constant_A": 3.171, "strain_percent": 0.0, "size_of_its_own_step_V": 0.0}}], "each_layer_against_the_one_below": ["parallel", "parallel", "antiparallel", "antiparallel"], "lattice_constant_A": {"r²SCAN+rVV10": 3.171, "rev-vdW-DF2": 3.163, "optB86b-vdW": 3.161, "LDA": 3.12}, "binding_energy_meV_per_A2": {"r²SCAN+rVV10": 22.24, "LDA": 12.73}, "spacings_from_the_bottom_A": {"r²SCAN+rVV10": [3.099, 3.09, 3.111, 3.119], "rev-vdW-DF2": [3.017, 3.017, 3.041, 3.042], "optB86b-vdW": [3.037, 3.036, 3.059, 3.06], "LDA": [2.894, 2.898, 2.929, 2.926]}, "potential's_step_mV": {"r²SCAN+rVV10": 112.3, "rev-vdW-DF2": 126.1, "optB86b-vdW": 118.6, "LDA": 166.4, "HSE06-D3(BJ)": 102.8}, "methods_agree_on_its_sign": "yes", "polarisation_pC_per_m": {"r²SCAN+rVV10": 0.994, "rev-vdW-DF2": 1.117, "optB86b-vdW": 1.05, "LDA": 1.473, "HSE06-D3(BJ)": 0.91}, "rise_of_the_mean_potential_at_the_atoms_from_each_layer_to_the_next_mV": {"r²SCAN+rVV10": [62.9, 55.8, -0.5, -7.4], "rev-vdW-DF2": [71.3, 61.7, -0.4, -8.7], "rev-vdW-DF2 with spin–orbit coupling": [71.2, 61.7, -0.4, -8.7], "optB86b-vdW": [66.6, 58.0, -0.3, -7.6], "LDA": [96.0, 80.7, -0.7, -12.9], "HSE06": [57.3, 51.0, -0.5, -6.4]}, "electrons_moved_up_across_each_gap_1e12_per_cm2": {"r²SCAN+rVV10": [-1.8, -1.77, 0.03, 0.07]}, "gap_eV": {"r²SCAN+rVV10": 1.089, "rev-vdW-DF2": 0.912, "rev-vdW-DF2 with spin–orbit coupling": 0.901, "optB86b-vdW": 0.949, "LDA": 0.762, "HSE06": 1.513}, "valence_and_conduction_edges_against_the_vacuum_above_eV": {"r²SCAN+rVV10": [-5.49, -4.401], "rev-vdW-DF2": [-5.496, -4.584], "rev-vdW-DF2 with spin–orbit coupling": [-5.493, -4.592], "optB86b-vdW": [-5.472, -4.524], "LDA": [-5.37, -4.608], "HSE06": [-5.732, -4.219]}, "their_places": {"r²SCAN+rVV10": ["Γ, with 15%, 43%, 30%, 11% and 2% on the layers from the bottom", "0.53 of the way from Γ to K, with 2%, 11%, 34%, 38% and 15% on the layers from the bottom"], "rev-vdW-DF2 with spin–orbit coupling": ["Γ, with 18%, 46%, 27%, 8% and 1% on the layers from the bottom", "0.53 of the way from Γ to K, with 3%, 13%, 37%, 32% and 15% on the layers from the bottom"], "HSE06": ["Γ, with 14%, 41%, 31%, 12% and 2% on the layers from the bottom", "K, with 0%, 0%, 50%, 50% and 0% on the layers from the bottom"]}, "r²SCAN+rVV10_structure": {"cell_A": [[2.7463, -1.5856, 0.0], [2.7463, 1.5856, 0.0], [0.0, 0.0, 43.0]], "fractional_positions": {"S": "0.0000 0.0000 0.1746; 0.0000 0.0000 0.2471; 0.6667 0.6667 0.3191; 0.6667 0.6667 0.3916; 0.3333 0.3333 0.4635; 0.3333 0.3333 0.5360; 0.6667 0.6667 0.6083; 0.6667 0.6667 0.6808; 0.3333 0.3333 0.7533; 0.3333 0.3333 0.8258", "Mo": "0.3333 0.3333 0.2108; 0.0000 0.0000 0.3554; 0.6667 0.6667 0.4997; 0.3333 0.3333 0.6445; 0.6667 0.6667 0.7896"}}, "run_times": ["r²SCAN+rVV10 relaxation in VASP, 3 runs (3 atoms): 91 to 119 s each on 8 vCPUs (AMD EPYC).", "r²SCAN+rVV10 relaxation in VASP (15 atoms): 1,612 s on 16 vCPUs (Intel Xeon).", "r²SCAN+rVV10 single point and bands in VASP (15 atoms): 375 s on 32 vCPUs (AMD EPYC).", "rev-vdW-DF2 relaxation in VASP, 3 runs (3 to 15 atoms): 71 to 718 s each on 8 vCPUs (AMD EPYC).", "rev-vdW-DF2 single point and bands in VASP (15 atoms): 309 s on 16 vCPUs (AMD EPYC).", "rev-vdW-DF2 single point and bands with spin–orbit coupling in VASP (15 atoms): 1,071 s on 32 vCPUs (AMD EPYC).", "optB86b-vdW relaxation in VASP, 3 runs (3 to 15 atoms): 59 to 675 s each on 8 vCPUs (AMD EPYC).", "optB86b-vdW single point and bands in VASP (15 atoms): 222 s on 16 vCPUs (AMD EPYC).", "LDA relaxation in VASP, 3 runs (3 to 15 atoms): 29 to 1,089 s each on 8 vCPUs (AMD EPYC).", "LDA single point and bands in VASP (15 atoms): 262 s on 16 vCPUs (Intel Xeon).", "r²SCAN+rVV10 single points with spin in VASP (15 atoms): 720 s on 16 vCPUs (AMD EPYC).", "r²SCAN+rVV10 single points of the layers, together and alone, in VASP (15 atoms): 517 s on 16 vCPUs (AMD EPYC).", "HSE06-D3(BJ) single point in VASP (15 atoms): 1,260 s on 32 vCPUs (AMD EPYC)."]}